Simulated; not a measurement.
{"formula": "K2AgMgF6", "space_group": "P4/mmm", "property": "effective masses", "method": {"name": "r²SCAN without spin–orbit coupling or phonons, as the bare bands' conductivity masses, averaged over each edge's carriers at 300 K", "program": "The DFT code and BoltzTraP2 26.3.1", "known_error": "We have no test on magnets, whose masses depend strongly on the functional."}, "notes": ["A carrier's mass is the harmonic mean over directions.", "The distance to the next band is the least at one k-point, among the states within 0.1 eV of the edge.", "The moments are held in their order, which a real crystal may have lost at 300 K. Another order, even of nearly the same energy, can halve or double a heavy mass.", "Values are capped at 50 mₑ. A heavier mass is only rough, and the interpolation's noise can make it far too light.", "The remaining notes are on the crystal's structure and ground state.", "r²SCAN can choose the wrong magnetic order, or give one to a crystal that really has none."], "caution": "Some of these results are doubtful; see the notes after them.", "values": {"electron_mass_mₑ": 0.52, "electron_masses_by_direction_mₑ": {"in the ab plane": 0.35, "along c": "over 50"}, "electron_density_of_states_mass_mₑ": 4.0, "effective_density_of_conduction_states_at_300_K_per_cm3": 2e+20, "distance_to_the_next_conduction_band_of_its_spin_eV": "over 5", "hole_mass_mₑ": 2.4, "hole_masses_by_direction_mₑ": {"in the ab plane": 1.6, "along c": 23}, "hole_density_of_states_mass_mₑ": 3.3, "effective_density_of_valence_states_at_300_K_per_cm3": 1.5e+20, "distance_to_the_next_valence_band_of_its_spin_eV": 1.03}, "structure": {"cell": {"a": 4.104, "c": 8.66}, "sites": [["K", "2g", 0, 0, 0.2718], ["Ag", "1c", 0.5, 0.5, 0], ["Mg", "1d", 0.5, 0.5, 0.5], ["F", "2e", 0, 0.5, 0.5], ["F", "2f", 0, 0.5, 0], ["F", "2h", 0.5, 0.5, 0.2754]], "relaxed_in": "r²SCAN", "starting_structure": "a calculated one, made by putting other elements into a structure from the Materials Project or the Crystallography Open Database and relaxing it with the learned potential PET-OMat"}, "ground_state": {"method": "r²SCAN", "program": "dft", "energy_above_hull_meV_per_atom": 29, "magnetic_order": "antiferromagnetic"}, "notes_on_the_results": {"notes": ["Electrons: 0.35 mₑ in the ab plane and 390 along c, with a harmonic mean of 0.52. Their density-of-states mass, with all bands and valleys, is 4.04 mₑ. At the edge's own wavevector, the next band of its spin lies 6.04 eV higher. Among the states within 0.1 eV of the edge, that vertical distance falls to about 5.57 eV.", "HSE06 puts a band edge in another valley, so the masses may differ from these.", "The gap of these bands, 0.27 eV, is well under HSE06's, 2.00, so their edges may be other states than the real ones, or have other shapes.", "The magnetic cell is twice as large as the crystal's primitive cell. That folds the bands, so the next band can be the same one, brought from another wavevector.", "The remaining notes are on the crystal's structure and ground state.", "In r²SCAN, a gap as narrow as this crystal's is often half the real one, or less."]}, "run_times": {"this_property": ["r²SCAN single point with band energies, 7 runs (20 atoms, 288 k-points, spin-polarised): from 14 s (bands at 30 k-points) to 92 s (bands at 320 k-points) on 16 vCPUs, summing to 4.7 min.", "BoltzTraP2, band interpolation and Boltzmann transport (20 atoms, 4 bands, 638 irreducible k-points): 19 s on 4 vCPUs (Intel Xeon).", "Together these used 77 vCPU-minutes."]}}